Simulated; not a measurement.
{"formula": "TaNiP", "space_group": "Pnma", "property": "optical response and colour of a metal", "method": {"name": "r²SCAN", "program": "dft", "known_error": "In our tests on 21 metals, its reflectance near 633 nm missed the measured one by 4 percentage points in the median, but by 19 to 28 in copper, TiN and AuAl₂, and in an earlier test by 38 in VN."}, "notes": ["The spectrum is that of independent particles, without local fields or spin–orbit coupling. The free electrons' damping isn't calculated, but taken as 0.1 eV. The transitions between bands are smeared by 0.1 eV, and their lifetimes, which would smooth peaks and dips, are left out.", "A reflectance is a flat surface's at normal incidence, and the colour is that of its mirror reflection in daylight. They and ε are means over polarisations. The film is free-standing and has that mean ε, and the sunlight is AM1.5G. The sphere is far smaller than the wavelength, and a value for a range is a mean over photon energy.", "The lowest plasmon is taken as the first energy at which ε₁ rises through zero with an ε₂ under 2, or under 5 if that zero is sharp. The strongest peak of energy loss can lie far higher. Over 8 eV ε₁ often grazes zero, so the plasmon can be many eV wide, and another zero could have counted. Its energy hasn't been tested against measurement."], "structure": {"cell": {"a": 6.086, "b": 3.559, "c": 7.059}, "sites": [["Ta", "4c", 0.021, 0.25, 0.1656], ["Ni", "4c", 0.1512, 0.25, 0.5698], ["P", "4c", 0.2841, 0.25, 0.8777]], "relaxed_in": "r²SCAN", "starting_structure": "a calculated one from the Materials Project"}, "values": {"unscreened_plasma_energy_of_free_electrons_eV": 2.41, "least_unscreened_plasma_energy_over_polarisations_eV": 2.3, "polarisation_of_plasmon_and_onset": "none, as they are those of the mean ε", "lowest_plasmon_eV": 22.95, "interband_onset_eV": null, "reflectance_percent": {"450 nm": 45, "550 nm": 48, "633 nm": 49, "650 nm": 50}, "permittivity_at_633_nm": {"ε1": 5.2, "ε2": 19}, "interband_ε2": {"0.5 eV": 75, "0.75 eV": 54, "1 eV": 38, "1.25 eV": 29, "1.5 eV": 23, "2 eV": 19, "3 eV": 17, "5 eV": 11}, "colour_CIELAB": {"L*": 75, "a*": 0, "b*": 3, "C*": 3}, "sunlight_absorbed_by_an_opaque_piece_percent": 46, "daylight_through_a_10_nm_film_percent": 25, "width_of_hyperbolic_range_eV": 0.0, "absorption_of_a_small_sphere_in_water_um2_per_um3": {"400 to 700 nm": 12, "700 to 1350 nm": 5.2}, "mean_interband_ε2_from_800_to_2500_nm": 41}, "ground_state": {"method": "r²SCAN", "program": "dft", "energy_above_hull_meV_per_atom": 0, "magnetic_order": "none"}, "notes_on_the_results": {"notes": ["The free electrons' plasma energy is 2.41 eV (2.5 along a, 2.3 along b and 2.4 along c). The mean ε₁ first rises through zero at 0.25 eV, but with an ε₂ of 128 that is too damped to count as a plasmon. The lowest zero that is sharp, or has little loss, is the plasmon at 22.95 eV.", "Up to 8 eV, the mean ε₂ of the transitions between bands has a local peak of 11 at 6.3 eV. It is already over 1 at 0.3 eV, the lowest energy that is looked at, so no onset is given. A clear window, in which it stays under 1 just above the plasmon, is looked for only where the plasmon lies under 5 eV.", "At 633 nm, depending on the polarisation, it reflects 50% along a, 48% along b and 50% along c, a contrast of 2 points.", "The absorption of a small sphere of it in water has no strong, clear peak between 0.5 and 5 eV, but rises to 44 μm² per μm³ by 5 eV. The sphere's plasmon needs ε₁ near −3.5 and a small ε₂.", "From 0.57 eV to 1.38 eV, ε₁ is negative for one polarisation and positive for another, and that is the widest of several such stretches. But to count as hyperbolic it has to be larger in size than ε₂ in both, and no such range is 0.05 eV wide. Within that stretch it comes nearest at 1.25 eV, where ε is 3.9 + 25i along a, −0.27 + 31i along b and −4.5 + 30i along c."]}, "run_times": {"this_property": ["r²SCAN single point with independent-particle optics (12 atoms, 360 k-points, 89 empty bands): 63 min on 4 vCPUs (AMD EPYC)."]}}